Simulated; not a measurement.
{"formula": "YZrAs", "space_group": "P4/nmm", "property": "magnetic ground state among collinear orders", "method": {"name": "r²SCAN", "program": "dft", "known_error": "On metals with no moment on V to Ni or in an f shell in our tests, it told rightly whether a magnet has a net moment or is an antiferromagnet in 4 of 7, gave moments to 7 of 18 that have no magnetic order, and made weak magnets' moments several times too large. Its competing phases and elements may have used any of our builds. Put on one zero, their energies agreed within 0.13 meV per atom in nine of ten, but about one magnetic run in fifty ended in another state."}, "notes": ["The moments are spins alone, and a site's is that within a sphere whose radius is about 0.4 of its atom's shortest bond.", "r²SCAN can give a metal moments that are too large, or that the real one lacks, and can choose the wrong order."], "caution": "Some of these results are doubtful; see the notes after them.", "values": {"magnetic_order": "ferromagnetic", "kind_of_order_is_decided_in_this_method": true, "net_moment_μB_per_formula_unit": 0.57, "magnetisation_T": 0.098, "site_moments_μB": {"Y": 0.18, "Zr": 0.08}, "spin_polarisation_at_fermi_level_percent": -22, "list_of_orders": [{"order": "parallel spins", "energy_meV_per_magnetic_atom": 0}, {"order": "spins opposed in all of the Y–Y pairs at 6.41 Å", "energy_meV_per_magnetic_atom": 15.6}, {"order": "no moments", "energy_meV_per_magnetic_atom": 28}]}, "structure": {"origin_choice": 2, "cell": {"a": 4.112, "c": 7.961}, "sites": [["Y", "2c", 0.25, 0.25, 0.3586], ["Zr", "2a", 0.75, 0.25, 0], ["As", "2c", 0.25, 0.25, 0.7431]], "relaxed_in": "r²SCAN", "starting_structure": "a calculated one from the Alexandria database"}, "ground_state": {"method": "r²SCAN", "program": "dft", "energy_above_hull_meV_per_atom": 73}, "notes_on_the_results": {"notes": ["By their coarse meshes of k-points, the list's energies can be several meV off.", "The polarisation is averaged over about 0.1 eV, and is negative since it favours the minority spin.", "This is the lowest state found from eight collinear starts. The list's distances and energies, per Y, are from rougher runs with fewer k-points, on the structure relaxed from parallel spins. With the full k-points, and relaxed only where that promised a gain, the best other state lies 13.1 meV per Y higher."]}}